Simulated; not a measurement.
{"formula": "C11H18O3S2", "space_group": "C2", "property": "orbital make-up of the electronic states", "method": {"name": "r²SCAN+rVV10, with Löwdin's projections of the states", "program": "our DFT code", "known_error": "In our tests on 61 crystals, our DFT code and VASP agreed within 0.05 eV on a centre and 1 point on a share nine times in ten, but another choice of orbitals often changes a share by 10 to 60% of itself, and typically moves a centre by 0.1 eV, or by 0.3 for an early metal's d and 0.7 for a metal's p."}, "notes": ["Our DFT code projects the states on free atoms' orbitals, made orthogonal by Löwdin's method, and our own script averages over energy, so counts and shares are approximate.", "A shell's centre is the mean energy of the middle 80% of its filled states, over all its element's atoms, and its marks are the means around their 10% and 90% points. Its count includes its share of the bonds, so a formally empty shell has one too.", "Energies are from the valence-band top, and states are counted down to −12 eV. A shell may have gaps between its marks, so its centre is a mean and needn't be a level. Weight in a distant band can pull a mark far out, and the centre too.", "The shares of the highest filled and the lowest empty state are means over any states that are degenerate with them. Those within 0.3 eV can differ, since a flatter band nearby can outweigh that state.", "The rest of the states lies in shells that aren't named, such as most elements' outer s, or in no orbital, as between the atoms.", "The remaining notes are on the crystal's structure and ground state.", "In a crystal of molecules, the gap in r²SCAN+rVV10 was typically 35 to 45% narrower than by G₀W₀ in our tests."], "caution": "Some of these results are doubtful; see the notes after them.", "structure": {"cell": {"a": 13.811, "b": 7.837, "c": 11.33, "beta": 102.34}, "sites": [["C", "4c", 0.0166, 0, 0.3243], ["C", "4c", 0.0348, 0.4856, 0.6509], ["C", "4c", 0.0827, 0.5934, 0.2454], ["C", "4c", 0.1075, 0.0552, 0.4172], ["C", "4c", 0.1165, 0.3505, 0.0606], ["C", "4c", 0.1342, 0.7607, 0.2245], ["C", "4c", 0.1767, 0.9078, 0.4625], ["C", "4c", 0.1788, 0.7334, 0.1129], ["C", "4c", 0.1958, 0.42, 0.1635], ["C", "4c", 0.2313, 0.774, 0.7975], ["C", "4c", 0.2467, 0.5782, 0.128], ["H", "4c", 0.0031, 0.3606, 0.6226], ["H", "4c", 0.0233, 0.8993, 0.6394], ["H", "4c", 0.0339, 0.1073, 0.7022], ["H", "4c", 0.0243, 0.5679, 0.1638], ["H", "4c", 0.0756, 0.5319, 0.585], ["H", "4c", 0.085, 0.4751, 0.7393], ["H", "4c", 0.0623, 0.2663, 0.0911], ["H", "4c", 0.083, 0.1092, 0.4953], ["H", "4c", 0.1172, 0.7162, 0.0346], ["H", "4c", 0.1379, 0.8062, 0.4995], ["H", "4c", 0.1469, 0.1565, 0.3807], ["H", "4c", 0.1807, 0.8107, 0.7137], ["H", "4c", 0.1866, 0.1024, 0.8026], ["H", "4c", 0.1881, 0.7504, 0.8659], ["H", "4c", 0.2192, 0.8477, 0.0969], ["H", "4c", 0.2388, 0.951, 0.533], ["H", "4c", 0.2295, 0.0528, 0.9563], ["H", "4c", 0.2307, 0.1568, 0.2185], ["O", "4c", 0.0417, 0.6071, 0.3457], ["O", "4c", 0.1133, 0.3774, 0.9546], ["O", "4c", 0.1505, 0.4534, 0.2642], ["S", "4c", 0.0426, 0.9299, 0.1816], ["S", "4c", 0.2362, 0.8175, 0.3487]], "relaxed_in": "r²SCAN+rVV10", "starting_structure": "a measured one from the Crystallography Open Database"}, "values": {"filled_shells": {"C 2p": {"electrons_per_atom": 2.8, "centre_eV": -5.53, "lower_mark_eV": -9.7, "upper_mark_eV": -2.8}, "H 1s": {"electrons_per_atom": 0.7, "centre_eV": -5.62, "lower_mark_eV": -10.7, "upper_mark_eV": -2.4}, "O 2p": {"electrons_per_atom": 4.4, "centre_eV": -4.27, "lower_mark_eV": -8.4, "upper_mark_eV": -1.2}, "S 3p": {"electrons_per_atom": 4.1, "centre_eV": -2.16, "lower_mark_eV": -6.6, "upper_mark_eV": -0.1}}, "shares_within_0.3_eV_of_the_valence_band_top_percent": {"S 3p": 82, "C 2p": 8, "O 2p": 5, "H 1s": 4, "the rest": 2}, "shares_within_0.3_eV_of_the_conduction_band_bottom_percent": {"C 2p": 60, "O 2p": 31, "H 1s": 3, "the rest": 6}, "shares_of_the_highest_filled_state_percent": {"S 3p": 89, "C 2p": 6, "H 1s": 3, "O 2p": 1, "the rest": 1}, "shares_of_the_lowest_empty_state_percent": {"C 2p": 62, "O 2p": 29, "H 1s": 3, "the rest": 6}}, "ground_state": {"method": "r²SCAN+rVV10", "program": "our DFT code", "energy_above_hull_meV_per_atom": 164, "magnetic_order": "none"}, "notes_on_the_results": {"notes": ["What a shell has below the lowest energy that is counted, as in the 2s bands of N, O and F, is left out, so its count can be short. That limit may run through a band here, so the marks and centres of H 1s may depend on it."]}, "run_times": {"this_property": ["Our DFT code, r²SCAN+rVV10 single point with density of states (68 atoms, 48 k-points, 405-point k-mesh for the density of states): 3.4 min on 16 vCPUs (AMD EPYC)."]}}